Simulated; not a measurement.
{"film": "amorphous In–Ga–Zn oxide (In:Ga:Zn = 3:2:1)", "defect": "one H in an oxygen vacancy", "method": "Plane-wave PAW DFT in VASP 6.6.1, with the potentials In_d, Ga_d_GW, Zn, O and H, at 450 eV, in a periodic amorphous cell of about 72 metal atoms, made self-consistent at the one k-point (¼, ¼, ¼). Each run begins with a rough one in PBEsol, which in a charged cell gives a BRMIX warning, as it starts from neutral atoms. Every run is a single point at a structure that r²SCAN relaxed in our DFT code, in a cell that a learned potential had quenched. A defect's structure is a minimum from a search about one site. It needn't be the lowest there, nor its charge the stable one. The cell has one defect for about 100 O, and a uniform background cancels any charge. Its O are matched to the perfect film's by the least movement, which also names any vacant site, and a distance from the defect is from the nearest of that site and its H. r²SCAN and LAK are meta-GGAs, and HSE06 is a screened hybrid. A shift is a core electron's binding energy, as XPS sees it, less its element's mean in the perfect cell. An initial-state shift has no hole, and is that of the depth of r²SCAN's 1s level, for the metals too. A shift with the hole comes from the cost in total energy of taking an electron from one atom's O 1s, In 3d, Ga 2p or Zn 2p shell and out of the cell, while the valence electrons relax, without spin, and the atoms and the other core electrons are held. That cost less the 1s level's depth is set against its mean over eight O, or two atoms of that metal, drawn at random from the perfect cell, and the difference is added to the initial-state shift. A defect's cell is aligned with the perfect one on the levels of the half of the atoms that lie furthest from the defect. The atoms described are any hydroxyl's O, the nearest metal to any H on metal and, where electrons are trapped, the nearby metal or pair of metals whose spheres gain most s electrons in r²SCAN. Beside an H, those must also match the metals that hold the electrons in our DFT code. If that leaves no O or no metal, the most changed one is added, which is that within 4 Å whose 1s level the defect moves most, up or down. In, Ga and Zn count as bonded to O within 2.65, 2.35 and 2.5 Å, and to H within 2.45, 2.2 and 2.25, and H to O within 1.3.", "film's_making": "The film is modelled by 8 cubic, periodic and stoichiometric cells of 174 atoms, with no surface and no hydrogen of their own. A learned potential cooled each from a melt, at 10 K/ps from 1,900 to 700 K, at no pressure. r²SCAN relaxed the cells to zero pressure, though a cube keeps a shear stress of about 1 GPa, and aged them: it put a vacancy (neutral, and +2) or a proton at each O, or a hydride beside each metal atom, relaxed, undid that and relaxed again, and kept any form that was over 0.04 eV lower with no O–O or metal–metal bond. A wider search can still find lower ones. A sputtered or ALD film isn't made so, and its structure may differ.", "known_errors": "An initial-state shift can have the wrong sign beside a defect: in our first 450 or so defects, r²SCAN's hole added 0.4 to 1.0 eV at a hydroxyl, and took 0.3 to 1.0 eV from a metal with trapped electrons, 0.2 ± 0.1 from a hydride's metal and 0.1 ± 0.2 from an O beside a vacancy. Beside a charged defect that was alone, with no free carriers, the shifts would be roughly 0.2 eV higher for each positive charge and lower for each negative one, which can be 100% of them, and that isn't added. The few drawn atoms leave the zero of the shifts with a hole unsure by about 0.04 eV, or 8% of a shift of 0.5 eV. In five defects' cells, a cutoff of 600 eV or four k-points moved r²SCAN's shifts by at most 0.01 eV, or 2% of their mean size. Between gases, such shifts were within about 5% of those of PySCF with all electrons, though each metal had only two or three gases. No larger cell was tried, and no second code has repeated a film.", "lab_check": "Against hydroxyls' measured O 1s shifts in eight crystalline hydroxides and oxyhydroxides, r²SCAN's were 14% (0.16 eV) off on average, mostly too small, which passes our bar of 25%. LAK's and HSE06's were 12% off. In amorphous InGaZnO₄, ZnGa₂O₄ and ZnAl₂O₄, seven separations of O 1s from a metal's line, less the same in that metal's own oxide, were 92% (0.23 eV) off in r²SCAN, which misses that bar, though the sources themselves scatter by 0.1 to 0.3 eV. The shifts of metal–metal bonds in GaSe and InSe had the right sign and were 33% too small, but are too few for a test. No shift at a vacancy or a hydride was checked.", "series": "XPS shifts: single H atoms in oxygen vacancies in amorphous In–Ga–Zn oxide (In:Ga:Zn = 3:2:1)", "cell": {"name": "cell 1, site 154", "atoms_with_no_defect": "In36 Ga24 Zn12 O102", "side_Å": 13.07, "film's_density_g/cm³": 6.15}, "charge": "−1", "hydrogen_is": "H on metal", "metals_about_the_vacant_site_in_the_perfect_film": "In3Ga", "atoms_within_4_Å_of_the_defect_or_described_below,_by_their_numbers_in_this_cell,_xyz_in_Å": "the vacant site: -0.94 1.00 0.94; H 173: 0.00 0.00 0.00; Ga 50: -1.46 2.46 1.06; In 8: 0.71 0.95 1.46; In 31: -1.26 0.06 -1.37; O 142: -2.07 1.80 -0.63; In 30: -1.80 -0.91 1.88; O 131: 0.66 0.08 -2.22; O 76: 0.25 -1.35 1.89; Ga 55: 2.08 0.69 -1.09; O 166: -2.08 -1.42 -0.16; O 132: 2.52 -0.28 0.53; Zn 60: 1.65 -2.12 0.69; O 78: 1.71 2.19 -0.07; O 83: -3.43 0.34 2.20; O 130: -0.83 4.16 0.59; O 163: -2.91 3.35 1.99; O 101: 1.19 1.13 3.44; O 165: 1.55 -2.79 -1.13; In 16: 0.92 -1.81 -3.04; In 2: -3.52 1.99 3.56; In 7: -3.82 2.61 -1.26; O 140: -1.17 -1.27 4.21; Zn 61: 0.03 2.00 4.67; O 121: -2.47 -0.17 -3.13", "about_this_form": ["A wider search in r²SCAN has since found a lower form at this site and charge.", "In r²SCAN this form's highest filled level lies over the conduction edge or within 0.3 eV of it, so in a larger cell the band may take its electrons.", "Its H is bonded as at charge +1, and metals nearby trap the two further electrons. Except in Ga-rich films with no In, such forms nearly always lie over their site's form at +1 in HSE06, even with the Fermi level at the conduction edge."], "atoms": [{"line": "O 1s of atom 130", "is": "the most changed O within 4 Å", "neighbours_(and_how_many_O_each_metal_has)": "Ga at 1.87 Å (3 O), In at 2.06 Å (6 O), In at 2.11 Å (6 O)", "from_the_defect_Å": 3.18, "in_the_perfect_film": "Ga at 1.82 Å (4 O), In at 2.08 Å (6 O), In at 2.14 Å (6 O)", "moved_from_there_Å": 0.1, "initial-state_shift_in_r²SCAN_eV": -0.69, "of_which_the_change_from_the_perfect_film_eV": -0.41, "shift_with_the_hole_eV": {"r²SCAN": -0.77, "LAK": -0.79, "HSE06": -0.8}}, {"line": "In 3d of atom 31", "is": "the nearest metal to an H on metal", "neighbours": "O at 2.06, 2.07, 2.10 and 2.15 Å; H at 1.87 Å; nearest metal In at 3.32 Å", "from_the_defect_Å": 1.87, "in_the_perfect_film": "O at 2.05, 2.06, 2.08, 2.17 and 2.40 Å; nearest metal Ga at 3.06 Å", "moved_from_there_Å": 0.22, "initial-state_shift_in_r²SCAN_eV": 0.06, "of_which_the_change_from_the_perfect_film_eV": -0.28, "shift_with_the_hole_eV": {"r²SCAN": -0.05, "LAK": -0.08, "HSE06": -0.06}}, {"line": "Ga 2p of atom 50", "is": "a metal with a share of the trapped electrons", "neighbours": "O at 1.87, 1.91 and 1.93 Å; nearest metal In at 2.68 Å", "from_the_defect_Å": 1.56, "in_the_perfect_film": "O at 1.82, 1.85, 1.87 and 1.88 Å; nearest metal In at 3.04 Å", "moved_from_there_Å": 0.62, "s_electrons_gained_in_r²SCAN": 0.11, "initial-state_shift_in_r²SCAN_eV": -0.33, "of_which_the_change_from_the_perfect_film_eV": -0.3, "shift_with_the_hole_eV": {"r²SCAN": -0.91, "LAK": -0.92, "HSE06": -0.95}}, {"line": "In 3d of atom 8", "is": "a metal with a share of the trapped electrons", "neighbours": "O at 2.04, 2.21, 2.39 and 2.39 Å; H at 1.89 Å; nearest metal Ga at 2.68 Å", "from_the_defect_Å": 1.74, "in_the_perfect_film": "O at 2.00, 2.09, 2.15, 2.17 and 2.20 Å; nearest metal Ga at 2.82 Å", "moved_from_there_Å": 0.4, "s_electrons_gained_in_r²SCAN": 0.07, "initial-state_shift_in_r²SCAN_eV": 0.03, "of_which_the_change_from_the_perfect_film_eV": 0.0, "shift_with_the_hole_eV": {"r²SCAN": -0.45, "LAK": -0.49, "HSE06": -0.51}}], "other_atoms_within_4_Å": {"columns": "the atom (and its neighbours), its distance from the defect in Å, its initial-state shift in r²SCAN, and the change in that from the perfect film, in eV", "rows": ["O 142 (In2Ga) 2.09 0.00 -0.13", "In 30 (5 O, was 6 O) 2.29 0.19 0.30", "O 131 (In2Ga) 2.31 0.10 -0.36", "O 76 (In3Zn) 2.34 -0.17 -0.13", "Ga 55 (4 O) 2.44 -0.04 -0.17", "O 166 (In2Ga) 2.52 -0.15 -0.09", "O 132 (In2GaZn) 2.60 0.03 -0.36", "Zn 60 (5 O) 2.77 -0.07 0.03", "O 78 (In3Ga) 2.78 -0.46 -0.22", "O 83 (In3) 2.86 -0.23 0.08", "O 163 (In3Ga) 3.24 0.04 -0.38", "O 101 (InGaZn) 3.29 -0.25 -0.30", "O 165 (In3Zn) 3.38 -0.28 -0.01", "In 16 (5 O) 3.66 0.13 -0.09", "In 2 (6 O) 3.80 -0.03 -0.05", "In 7 (5 O) 3.97 -0.16 -0.27", "O 140 (In2Ga2) 3.98 0.31 -0.12", "Zn 61 (5 O) 3.98 -0.08 -0.01", "O 121 (In2Ga) 3.99 0.58 0.04"]}, "initial-state_shifts_in_r²SCAN_of_the_cell's_101_O": {"mean_change_from_the_perfect_film_of_the_13_within_4_Å_eV": -0.18, "greatest_eV": {"here": 1.08, "at_the_same_sites_in_the_perfect_film": 1.12}, "number_over_+0.8_eV": {"here": 1, "at_the_same_sites_in_the_perfect_film": 1}}, "rough_addition_to_the_shifts_beside_the_defect_if_it_were_alone,_with_no_background_or_free_carriers,_as_a_point_charge_in_the_film's_calculated_static_permittivity_eV": -0.18, "mean_seconds_for_one_hole_on_16_vCPUs,_with_the_last_two_starting_from_r²SCAN's_orbitals": {"the start in PBEsol": 229, "r²SCAN": 444, "LAK": 570, "HSE06": 2717}, "run_times": ["r²SCAN ground state, with core levels and field gradients, in VASP, 2 runs (174 atoms): 652 to 734 s each on 16 vCPUs (AMD EPYC).", "single points with a core hole in r²SCAN, then LAK, then HSE06, in VASP, 4 runs (174 atoms): 3,558 to 4,619 s each on 16 vCPUs (AMD EPYC, Intel Xeon).", "LAK ground state, with core levels and field gradients, in VASP (174 atoms): 654 s on 16 vCPUs (AMD EPYC).", "HSE06 ground state, with core levels and field gradients, in VASP (174 atoms): 3,111 s on 16 vCPUs (Intel Xeon)."]}